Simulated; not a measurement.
{"formula": "La2PdGa3", "space_group": "P6_3/mmc", "property": "plasma frequency and Fermi velocity", "method": {"name": "r²SCAN", "program": "The DFT code and BoltzTraP2 26.3.1", "known_error": "In our tests on 28 metals, its plasma frequencies missed the measured ones by 13% in the median and were mostly too high, most of all in the magnets Fe and FeSn, at 1.7 and 2.6 times the measured."}, "notes": ["BoltzTraP2 interpolated the bands from 8228 irreducible k-points. The sums over the Fermi surface are at 300 K, without spin–orbit coupling. The plasma frequency is Drude's, unscreened. All electrons are taken to have one mean free path λ, which isn't calculated. Correlations that make electrons heavier are left out."], "values": {"plasma_frequency_eV": 3.58, "rms_fermi_velocity_1e5_m_per_s": 4.83, "resistivity_times_mean_free_path_1e-16_ohm_m2": 20.6, "lowest_plasma_frequency_eV": 3.39, "highest_plasma_frequency_eV": 3.93, "resistivity_times_mean_free_path_along_best_axis_1e-16_ohm_m2": 14.3, "resistivity_times_mean_free_path_along_worst_axis_1e-16_ohm_m2": 26.3}, "structure": {"cell": {"a": 5.79, "c": 8.678}, "sites": [["La", "4f", "1/3", "2/3", 0.069], ["Pd", "2a", 0, 0, 0], ["Ga", "6h", 0.839, 0.678, 0.25]], "relaxed_in": "r²SCAN", "starting_structure": "a calculated one from the Alexandria database"}, "ground_state": {"method": "r²SCAN", "program": "dft", "energy_above_hull_meV_per_atom": 106, "magnetic_order": "none"}, "notes_on_the_results": {"notes": ["The plasma frequency is 3.39 eV in the ab plane and 3.93 along c, with a root mean square of 3.58. On their own k-mesh, these sums have 0.44 states per eV and atom at the Fermi level.", "The resistivity times λ is 26.3 × 10⁻¹⁶ Ω m² in the ab plane and 14.3 along c, with a harmonic mean of 20.6.", "The remaining notes are on the crystal's structure and ground state.", "Another structure of this formula, one from Alexandria in space group Fmmm, lies 68 meV per atom below the crystal."]}, "run_times": {"this_property": ["r²SCAN single point with band energies (12 atoms, 245 k-points, bands at 40 k-points): 34 s on 4 vCPUs (Intel Xeon).", "r²SCAN single point with band energies, 18 runs (12 atoms, 245 k-points): from 10 s (bands at 95 k-points) to 2.6 min (bands at 1,536 k-points) on 16 vCPUs, summing to 16 min.", "BoltzTraP2, band interpolation and Boltzmann transport, 6 runs (12 atoms): from 4 s (6 bands, 40 irreducible k-points) to 81 s (7 bands, 3,072 irreducible k-points) on 4 vCPUs (Intel Xeon), summing to 1.9 min.", "BoltzTraP2, band interpolation and Boltzmann transport (12 atoms, 7 bands, 8,228 irreducible k-points): 7.6 min on 32 vCPUs (AMD EPYC).", "Together these used 8.5 vCPU-hours."]}}